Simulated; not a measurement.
{"formula": "Y2MgCo", "space_group": "P4/mmm", "property": "plasma frequency and Fermi velocity", "method": {"name": "r²SCAN", "program": "The DFT code and BoltzTraP2 26.3.1", "known_error": "In our tests on 28 metals, its plasma frequencies missed the measured ones by 13% in the median and were mostly too high, most of all in the magnets Fe and FeSn, at 1.7 and 2.6 times the measured."}, "notes": ["BoltzTraP2 interpolated the bands from 216 irreducible k-points. The sums over the Fermi surface are at 300 K, without spin–orbit coupling. The plasma frequency is Drude's, unscreened. All electrons are taken to have one mean free path λ, which isn't calculated. Correlations that make electrons heavier are left out.", "These are the figures of the magnetic order that is given, and can change much with that order.", "The remaining notes are on the crystal's structure and ground state.", "r²SCAN can give a metal moments that are too large, or that the real one lacks, and can choose the wrong order."], "values": {"plasma_frequency_eV": 3.34, "rms_fermi_velocity_1e5_m_per_s": 5.41, "resistivity_times_mean_free_path_1e-16_ohm_m2": 25.8, "lowest_plasma_frequency_eV": 2.64, "highest_plasma_frequency_eV": 3.64, "resistivity_times_mean_free_path_along_best_axis_1e-16_ohm_m2": 21.5, "resistivity_times_mean_free_path_along_worst_axis_1e-16_ohm_m2": 43.1, "spin_polarisation_of_current_percent": 84}, "structure": {"cell": {"a": 3.45, "c": 8.055}, "sites": [["Y", "2g", 0, 0, 0.2976], ["Mg", "1c", 0.5, 0.5, 0], ["Co", "1d", 0.5, 0.5, 0.5]], "relaxed_in": "r²SCAN", "starting_structure": "a calculated one from the Alexandria database"}, "ground_state": {"method": "r²SCAN", "program": "dft", "energy_above_hull_meV_per_atom": 0, "magnetic_order": "ferromagnetic"}, "notes_on_the_results": {"notes": ["The plasma frequency is 3.64 eV in the ab plane and 2.64 along c, with a root mean square of 3.34.", "The resistivity times λ is 21.5 × 10⁻¹⁶ Ω m² in the ab plane and 43.1 along c, with a harmonic mean of 25.8.", "The mean plasma frequency is 3.20 eV for the majority spin and 0.96 eV for the minority spin, which add in squares. In these sums the two spins have 0.31 and 0.04 states per eV and atom, with root-mean-square velocities of 5.53 and 4.46 × 10⁵ m/s. With one relaxation time, the current's spin polarisation is 84%, in favour of the majority spin."]}, "run_times": {"this_property": ["r²SCAN single point with band energies, 3 runs (4 atoms, 3,136 k-points, spin-polarised): from 24 s (bands at 320 k-points) to 29 s (bands at 216 k-points) on 16 vCPUs (Intel Xeon), summing to 80 s.", "BoltzTraP2, band interpolation and Boltzmann transport, 2 runs (4 atoms, 7 bands): 12 s (90 irreducible k-points) and 12 s (216 irreducible k-points) on 4 vCPUs (Intel Xeon).", "Together these used 23 vCPU-minutes."]}}